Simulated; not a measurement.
{"pair": "Kr–Bi", "atomic_numbers": [36, 83], "series": ["Short-range repulsion between Kr and another atom", "Short-range repulsion between Bi and another atom"], "about": "The energy of two neutral atoms as they're pushed together, over that of the separate atoms in the same method. It sets how an ion scatters and slows in plasma etching, sputtering and implantation. Each value is that of the lowest electronic state found with the nuclei at rest. A real collision can be too fast to stay in that state, and can eject electrons, and in a solid the neighbours change the last few eV.", "method": "All-electron calculations in PySCF, spin-unrestricted, with scalar relativity (spin-free X2C), Gaussian nuclei, density fitting and no spin–orbit coupling. The basis is Dyall's uncontracted all-electron triple-zeta one, to which we added even-tempered diffuse functions, and d and f functions in its gaps. It has no counterpoise correction. Of the functionals, r²SCAN is the main one, and only ωB97M-V has a term for dispersion.", "search": "At each distance r²SCAN searched the spins and the numbers of filled σ, π, δ and φ orbitals, in the like double-zeta basis, with real orbitals and the symmetry C2v. It moved one electron at a time, tried the neighbouring distances' configurations and orbitals, and tried opposite spins on the two atoms. The other methods ranked up to twelve of its configurations within 2 eV of its lowest, in that basis. Its own lowest few and each of theirs were then run in the triple-zeta basis, where each method gives its lowest. They all start from r²SCAN's orbitals, so they can miss a state that it puts higher or lacks, as where Hartree–Fock would part the two spins further, or slide into another of the same symmetry. No solution's stability was tested, so one may be a saddle point, and too high. For each free atom, up to eight within 2 eV were run in every method. A d-block atom was also run from every high-spin filling of its s and d orbitals, and of their hybrids. Under about 100 eV, Hartree–Fock then made a like search of its own for the pair, and gives the lower of its two results. MP2 and CCSD(T) weren't run on that search's states.", "correlated_methods": "CCSD(T) is unrestricted MP2 in the triple-zeta basis, plus the difference between CCSD(T) and MP2 in the double-zeta one, without its highest empty orbitals. For the pair it's the lowest over the configurations that are lowest in r²SCAN, ωB97M-V or MP2. A run with an amplitude over 0.6 has broken down, and isn't counted, for the pair or for an atom. CCSD(T) also needs the same Hartree–Fock determinant in both bases. So under 100 eV it isn't given where a jump in the difference between their MP2 correlation energies suggests otherwise, as at about 0.2% of points. MP2 and CCSD(T) correlate the outer 23 of the 119 electrons, and are given only at distances where a gap still lies between those and the rest. In MP2 tests of four heavy pairs that freeze shallow shells, that raised the repulsion by up to 4% at 20 to 110 eV, and by up to 16% at a few eV.", "formulas": "ZBL, Kr–C and Molière aren't calculations of this pair. They're the general screened Coulomb formulas that simulators of sputtering and implantation use, with the last two on Firsov's screening length, as in SDTrimSP's manual (Mutzke et al., report IPP 2019-02).", "numerical_checks": "A sample of 89 pairs was searched again, about twice as widely. Atoms with open d shells are the hardest to search, and there is one such atom in 39 of those pairs, and two in 14. Of the sample's 1845 distances, the second search was over 0.05 eV lower at 5 (at worst by 0.08 eV, for Mg–La at 2.2 Å, or 4% of its energy of 2.11 eV), and the first at 4 (at worst by 0.12 eV, for Br–Zr at 2 Å, or 7.1% of its energy of -1.67 eV). At 24 test geometries of 12 pairs, a much finer grid, exact integrals on the same density, and dropping fewer nearly dependent functions each moved r²SCAN's repulsion by at most 0.004 eV, and at most 0.7%.", "lab_check": "This sort of pair hasn't been checked against measurements, which we have only for pairs of noble gases. Pairs of noble gases missed our check against 26 curves of 14 pairs, which were fitted to the scattering of fast beams between 1954 and 1974, and mostly come from one review (Leonas, Sov. Phys. Usp. 15, 266 (1973)). At the middles of those curves, from 0.4 to 78 eV, r²SCAN's closest approach is off by a mean 5.4% (the mark was 5%, the signed mean is +3.7% and the worst 13%), CCSD(T)'s by 5.4% and the ZBL formula's by 9.7%. In its changes between pairs, of a mean 0.61 Å, r²SCAN is off by 21% (the mark was a third), with the right sign in 219 of the 222 over 0.1 Å.", "doubts": ["All the methods lack spin–orbit coupling, which is strong in Bi. In rough tests of six pairs with W, Pt, Pb or Bi (smeared r²SCAN without spin, in the double-zeta basis), it raised the repulsion by 8 to 48% at 2 to 5 eV, and moved it by up to 5% near 35 eV, and by at most 0.6% over 200 eV. So the last few eV are probably too low, and the free atom's spin needn't be the real one's."], "free_atoms_in_r²SCAN": {"Kr": {"spin": 0, "highest_filled_level_eV": -9.65}, "Bi": {"spin": 3, "highest_filled_level_eV": -5.56}}, "energies_eV": [{"distance_Å": 0.35, "r²SCAN": 10197.0, "LDA": 10171.0, "PBE0": 10190.7, "ωB97M-V": 10196.4, "Hartree–Fock": 10213.9, "ZBL": 10970.3, "Kr–C": 9783.4, "Molière": 11217.4}, {"distance_Å": 0.4, "r²SCAN": 7048.8, "LDA": 7025.9, "PBE0": 7043.5, "ωB97M-V": 7048.2, "Hartree–Fock": 7065.1, "ZBL": 7538.7, "Kr–C": 6653.3, "Molière": 7980.6}, {"distance_Å": 0.45, "r²SCAN": 4964.5, "LDA": 4945.9, "PBE0": 4959.9, "ωB97M-V": 4964.2, "Hartree–Fock": 4976.3, "MP2": 4972.3, "CCSD(T)": 4972.5, "ZBL": 5327.8, "Kr–C": 4648.2, "Molière": 5796.4}, {"distance_Å": 0.5, "r²SCAN": 3548.1, "LDA": 3533.6, "PBE0": 3544.6, "ωB97M-V": 3548.2, "Hartree–Fock": 3556.3, "MP2": 3551.3, "CCSD(T)": 3552.0, "ZBL": 3851.6, "Kr–C": 3320.6, "Molière": 4274.5}, {"distance_Å": 0.6, "r²SCAN": 1943.2, "LDA": 1932.4, "PBE0": 1940.8, "ωB97M-V": 1943.3, "Hartree–Fock": 1949.7, "MP2": 1944.8, "CCSD(T)": 1945.5, "ZBL": 2121.8, "Kr–C": 1786.7, "Molière": 2401.1}, {"distance_Å": 0.7, "r²SCAN": 1147.8, "LDA": 1138.9, "PBE0": 1146.0, "ωB97M-V": 1147.8, "Hartree–Fock": 1154.6, "MP2": 1149.7, "CCSD(T)": 1150.3, "ZBL": 1232.2, "Kr–C": 1013.8, "Molière": 1390.2}, {"distance_Å": 0.8, "r²SCAN": 702.0, "LDA": 694.7, "PBE0": 700.7, "ωB97M-V": 702.1, "Hartree–Fock": 708.2, "MP2": 703.9, "CCSD(T)": 704.5, "ZBL": 744.3, "Kr–C": 597.5, "Molière": 822.2}, {"distance_Å": 0.9, "r²SCAN": 438.0, "LDA": 432.2, "PBE0": 437.0, "ωB97M-V": 438.1, "Hartree–Fock": 443.0, "MP2": 439.2, "CCSD(T)": 439.8, "ZBL": 463.9, "Kr–C": 361.9, "Molière": 494.1}, {"distance_Å": 1.0, "r²SCAN": 280.9, "LDA": 276.2, "PBE0": 280.1, "ωB97M-V": 281.0, "Hartree–Fock": 285.1, "MP2": 281.6, "CCSD(T)": 282.1, "ZBL": 296.9, "Kr–C": 223.6, "Molière": 300.7}, {"distance_Å": 1.1, "r²SCAN": 185.7, "LDA": 181.8, "PBE0": 185.0, "ωB97M-V": 185.7, "Hartree–Fock": 189.3, "MP2": 186.1, "CCSD(T)": 186.6, "ZBL": 194.4, "Kr–C": 140.3, "Molière": 184.8}, {"distance_Å": 1.2, "r²SCAN": 125.9, "LDA": 122.5, "PBE0": 125.4, "ωB97M-V": 125.9, "Hartree–Fock": 129.2, "MP2": 126.2, "CCSD(T)": 126.7, "ZBL": 130.0, "Kr–C": 89.0, "Molière": 114.5}, {"distance_Å": 1.3, "r²SCAN": 86.92, "LDA": 83.98, "PBE0": 86.45, "ωB97M-V": 86.9, "Hartree–Fock": 89.97, "MP2": 87.12, "CCSD(T)": 87.61, "ZBL": 88.54, "Kr–C": 56.97, "Molière": 71.49}, {"distance_Å": 1.4, "r²SCAN": 60.65, "LDA": 58.08, "PBE0": 60.25, "ωB97M-V": 60.61, "Hartree–Fock": 63.45, "MP2": 60.83, "CCSD(T)": 61.28, "ZBL": 61.36, "Kr–C": 36.73, "Molière": 44.88}, {"distance_Å": 1.5, "r²SCAN": 42.59, "LDA": 40.33, "PBE0": 42.25, "ωB97M-V": 42.53, "Hartree–Fock": 45.12, "MP2": 42.75, "CCSD(T)": 43.14, "ZBL": 43.18, "Kr–C": 23.82, "Molière": 28.32}, {"distance_Å": 1.6, "r²SCAN": 30.03, "LDA": 28.05, "PBE0": 29.74, "ωB97M-V": 29.95, "Hartree–Fock": 32.3, "MP2": 30.19, "CCSD(T)": 30.51, "ZBL": 30.82, "Kr–C": 15.53, "Molière": 17.95}, {"distance_Å": 1.8, "r²SCAN": 15.12, "LDA": 13.56, "PBE0": 14.9, "ωB97M-V": 14.99, "Hartree–Fock": 16.96, "MP2": 15.27, "CCSD(T)": 15.48, "ZBL": 16.27, "Kr–C": 6.677, "Molière": 7.295}, {"distance_Å": 2.0, "r²SCAN": 7.819, "LDA": 6.553, "PBE0": 7.645, "ωB97M-V": 7.662, "Hartree–Fock": 9.353, "MP2": 7.974, "CCSD(T)": 8.099, "ZBL": 8.926, "Kr–C": 2.909, "Molière": 3.001}, {"distance_Å": 2.2, "r²SCAN": 4.271, "LDA": 3.218, "PBE0": 4.13, "ωB97M-V": 4.088, "Hartree–Fock": 5.571, "MP2": 4.434, "CCSD(T)": 4.489, "ZBL": 5.044, "Kr–C": 1.28, "Molière": 1.247}, {"distance_Å": 2.4, "r²SCAN": 2.595, "LDA": 1.701, "PBE0": 2.472, "ωB97M-V": 2.381, "Hartree–Fock": 3.699, "MP2": 2.758, "CCSD(T)": 2.754, "ZBL": 2.913, "Kr–C": 0.568, "Molière": 0.523}, {"distance_Å": 2.6, "r²SCAN": 1.769, "LDA": 1.079, "PBE0": 1.736, "ωB97M-V": 1.602, "Hartree–Fock": 2.432, "MP2": 1.852, "CCSD(T)": 1.942, "ZBL": 1.71, "Kr–C": 0.254, "Molière": 0.221}, {"distance_Å": 2.8, "r²SCAN": 0.981, "LDA": 0.615, "PBE0": 0.976, "ωB97M-V": 0.995, "Hartree–Fock": 1.466, "MP2": 1.033, "CCSD(T)": 1.1, "ZBL": 1.017, "Kr–C": 0.114, "Molière": 0.094}, {"distance_Å": 3.0, "r²SCAN": 0.533, "LDA": 0.263, "PBE0": 0.538, "ωB97M-V": 0.534, "Hartree–Fock": 0.884, "MP2": 0.564, "CCSD(T)": 0.614, "ZBL": 0.61, "Kr–C": 0.052, "Molière": 0.04}, {"distance_Å": 3.25, "r²SCAN": 0.238, "LDA": 0.055, "PBE0": 0.249, "ωB97M-V": 0.231, "Hartree–Fock": 0.469, "MP2": 0.252, "CCSD(T)": 0.285, "ZBL": 0.325, "Kr–C": 0.019, "Molière": 0.014}, {"distance_Å": 3.5, "r²SCAN": 0.097, "LDA": -0.027, "PBE0": 0.111, "ωB97M-V": 0.089, "Hartree–Fock": 0.247, "MP2": 0.101, "CCSD(T)": 0.122, "ZBL": 0.175, "Kr–C": 0.007, "Molière": 0.005}, {"distance_Å": 3.75, "r²SCAN": 0.032, "LDA": -0.051, "PBE0": 0.045, "ωB97M-V": 0.027, "Hartree–Fock": 0.13, "MP2": 0.03, "CCSD(T)": 0.044, "ZBL": 0.095, "Kr–C": 0.003, "Molière": 0.002}], "closest_approach": {"about": "The turning point of a head-on collision with that energy in the centre-of-mass frame, by interpolating each method's energies.", "values": [{"energy_eV": 1, "distance_Å": {"r²SCAN": 2.793, "LDA": 2.63, "PBE0": 2.792, "ωB97M-V": 2.798, "Hartree–Fock": 2.951, "MP2": 2.811, "CCSD(T)": 2.833, "ZBL": 2.806, "Kr–C": 2.261, "Molière": 2.251}, "formulas'_errors_in_%_of_r²SCAN's_distance": {"ZBL": 0.5, "Kr–C": -19.1, "Molière": -19.4}, "of_the_methods_but_Hartree–Fock": {"spread_in_%_of_r²SCAN's_distance": 7.3, "against_ZBL": "they disagree on the sign"}}, {"energy_eV": 3, "distance_Å": {"r²SCAN": 2.337, "LDA": 2.221, "PBE0": 2.317, "ωB97M-V": 2.309, "Hartree–Fock": 2.503, "MP2": 2.362, "CCSD(T)": 2.36, "ZBL": 2.389, "Kr–C": 1.993, "Molière": 2.0}, "formulas'_errors_in_%_of_r²SCAN's_distance": {"ZBL": 2.2, "Kr–C": -14.7, "Molière": -14.4}, "of_the_methods_but_Hartree–Fock": {"spread_in_%_of_r²SCAN's_distance": 6.0, "against_ZBL": "all stop the atoms closer together"}}, {"energy_eV": 10, "distance_Å": {"r²SCAN": 1.924, "LDA": 1.884, "PBE0": 1.918, "ωB97M-V": 1.919, "Hartree–Fock": 1.976, "MP2": 1.928, "CCSD(T)": 1.933, "ZBL": 1.961, "Kr–C": 1.704, "Molière": 1.73}, "formulas'_errors_in_%_of_r²SCAN's_distance": {"ZBL": 2.0, "Kr–C": -11.4, "Molière": -10.1}, "of_the_methods_but_Hartree–Fock": {"spread_in_%_of_r²SCAN's_distance": 2.6, "against_ZBL": "all stop the atoms closer together"}}, {"energy_eV": 30, "distance_Å": {"r²SCAN": 1.6, "LDA": 1.582, "PBE0": 1.598, "ωB97M-V": 1.599, "Hartree–Fock": 1.622, "MP2": 1.602, "CCSD(T)": 1.605, "ZBL": 1.608, "Kr–C": 1.447, "Molière": 1.487}, "formulas'_errors_in_%_of_r²SCAN's_distance": {"ZBL": 0.5, "Kr–C": -9.6, "Molière": -7.1}, "of_the_methods_but_Hartree–Fock": {"spread_in_%_of_r²SCAN's_distance": 1.5, "against_ZBL": "all stop the atoms closer together"}}, {"energy_eV": 100, "distance_Å": {"r²SCAN": 1.262, "LDA": 1.253, "PBE0": 1.26, "ωB97M-V": 1.262, "Hartree–Fock": 1.27, "MP2": 1.262, "CCSD(T)": 1.264, "ZBL": 1.268, "Kr–C": 1.174, "Molière": 1.229}, "formulas'_errors_in_%_of_r²SCAN's_distance": {"ZBL": 0.5, "Kr–C": -6.9, "Molière": -2.6}, "of_the_methods_but_Hartree–Fock": {"spread_in_%_of_r²SCAN's_distance": 0.8, "against_ZBL": "all stop the atoms closer together"}}, {"energy_eV": 300, "distance_Å": {"r²SCAN": 0.985, "LDA": 0.981, "PBE0": 0.984, "ωB97M-V": 0.985, "Hartree–Fock": 0.988, "MP2": 0.985, "CCSD(T)": 0.986, "ZBL": 0.998, "Kr–C": 0.939, "Molière": 1.0}, "formulas'_errors_in_%_of_r²SCAN's_distance": {"ZBL": 1.3, "Kr–C": -4.7, "Molière": 1.6}, "of_the_methods_but_Hartree–Fock": {"spread_in_%_of_r²SCAN's_distance": 0.5, "against_ZBL": "all stop the atoms closer together"}}, {"energy_eV": 1000, "distance_Å": {"r²SCAN": 0.727, "LDA": 0.726, "PBE0": 0.727, "ωB97M-V": 0.727, "Hartree–Fock": 0.729, "MP2": 0.728, "CCSD(T)": 0.728, "ZBL": 0.741, "Kr–C": 0.703, "Molière": 0.762}, "formulas'_errors_in_%_of_r²SCAN's_distance": {"ZBL": 1.8, "Kr–C": -3.4, "Molière": 4.8}, "of_the_methods_but_Hartree–Fock": {"spread_in_%_of_r²SCAN's_distance": 0.3, "against_ZBL": "all stop the atoms closer together"}}, {"energy_eV": 3000, "distance_Å": {"r²SCAN": 0.526, "LDA": 0.526, "PBE0": 0.526, "ωB97M-V": 0.526, "Hartree–Fock": 0.527, "MP2": 0.527, "CCSD(T)": 0.527, "ZBL": 0.541, "Kr–C": 0.516, "Molière": 0.561}, "formulas'_errors_in_%_of_r²SCAN's_distance": {"ZBL": 2.7, "Kr–C": -2.0, "Molière": 6.5}, "of_the_methods_but_Hartree–Fock": {"spread_in_%_of_r²SCAN's_distance": 0.2, "against_ZBL": "all stop the atoms closer together"}}]}, "momentum_transfer_cross_section": {"about": "The classical scattering integral of 1 − cos θ over the impact area, at that energy in the centre-of-mass frame, by our own quadrature. A calculated curve counts only where it's positive, so the pair's attraction is left out. The nuclear stopping is the energy that the moving atom loses to one at rest, integrated over the impact area, and so is that area times half its loss in a head-on collision. It's for the elements' mean masses, and leaves out electronic stopping.", "values": [{"energy_eV": 100, "area_Å²": {"r²SCAN": 5.78, "LDA": 5.7, "PBE0": 5.77, "ωB97M-V": 5.78, "Hartree–Fock": 5.87, "MP2": 5.79, "CCSD(T)": 5.8, "ZBL": 5.81, "Kr–C": 4.91, "Molière": 5.31}, "formulas'_errors_in_%_of_r²SCAN's_area": {"ZBL": 0.5, "Kr–C": -15.1, "Molière": -8.2}, "nuclear_stopping": {"Kr on Bi": {"energy_in_the_laboratory_eV": 140, "eV_Å²": {"r²SCAN": 331.0, "ZBL": 333.0}}, "Bi on Kr": {"energy_in_the_laboratory_eV": 349, "eV_Å²": {"r²SCAN": 825.0, "ZBL": 829.0}}}}, {"energy_eV": 300, "area_Å²": {"r²SCAN": 3.6, "LDA": 3.57, "PBE0": 3.59, "ωB97M-V": 3.6, "Hartree–Fock": 3.62, "MP2": 3.6, "CCSD(T)": 3.6, "ZBL": 3.66, "Kr–C": 3.22, "Molière": 3.61}, "formulas'_errors_in_%_of_r²SCAN's_area": {"ZBL": 1.8, "Kr–C": -10.5, "Molière": 0.2}, "nuclear_stopping": {"Kr on Bi": {"energy_in_the_laboratory_eV": 420, "eV_Å²": {"r²SCAN": 618.0, "ZBL": 629.0}}, "Bi on Kr": {"energy_in_the_laboratory_eV": 1048, "eV_Å²": {"r²SCAN": 1540.0, "ZBL": 1570.0}}}}, {"energy_eV": 1000, "area_Å²": {"r²SCAN": 2.02, "LDA": 2.01, "PBE0": 2.02, "ωB97M-V": 2.02, "Hartree–Fock": 2.03, "MP2": 2.02, "CCSD(T)": 2.02, "ZBL": 2.08, "Kr–C": 1.87, "Molière": 2.17}, "formulas'_errors_in_%_of_r²SCAN's_area": {"ZBL": 3.0, "Kr–C": -7.5, "Molière": 7.7}, "nuclear_stopping": {"Kr on Bi": {"energy_in_the_laboratory_eV": 1401, "eV_Å²": {"r²SCAN": 1160.0, "ZBL": 1190.0}}, "Bi on Kr": {"energy_in_the_laboratory_eV": 3494, "eV_Å²": {"r²SCAN": 2880.0, "ZBL": 2970.0}}}}, {"energy_eV": 3000, "area_Å²": {"r²SCAN": 1.1, "LDA": 1.09, "PBE0": 1.1, "ωB97M-V": 1.1, "Hartree–Fock": 1.1, "MP2": 1.1, "CCSD(T)": 1.1, "ZBL": 1.15, "Kr–C": 1.04, "Molière": 1.24}, "formulas'_errors_in_%_of_r²SCAN's_area": {"ZBL": 4.9, "Kr–C": -4.8, "Molière": 13.0}, "nuclear_stopping": {"Kr on Bi": {"energy_in_the_laboratory_eV": 4203, "eV_Å²": {"r²SCAN": 1880.0, "ZBL": 1980.0}}, "Bi on Kr": {"energy_in_the_laboratory_eV": 10482, "eV_Å²": {"r²SCAN": 4690.0, "ZBL": 4930.0}}}}]}, "electronic_states": {"about": "In r²SCAN. The screening is the energy as a share of the bare nuclei's repulsion. The spin is the excess of electrons with one spin over those with the other, or 2S. Where S² is well over S(S + 1), the determinant mixes several spin states, and its spin needn't be the true ground state's. Other methods' spins are given where their lowest configuration's differs. A dipole is positive if the second atom's end is. The next configuration's energy is over the lowest's, and is given only where one that was run lies within 1 eV. It has to differ in its numbers of σ, π, δ or φ electrons, or of doubly filled orbitals.", "values": [{"distance_Å": 0.35, "screening": 0.0829, "electrons": "41 σ, 48 π, 22 δ, 8 φ", "spin": 3, "S²": 3.76, "highest_filled_level_eV": -4.47, "dipole_D": -4.38, "next_configuration_eV": 0.33, "starts_tried": 19}, {"distance_Å": 0.4, "screening": 0.0655, "electrons": "42 σ, 48 π, 21 δ, 8 φ", "spin": 1, "S²": 0.78, "highest_filled_level_eV": -3.15, "dipole_D": -2.33, "spin_in_other_methods": {"Hartree–Fock": 3}, "next_configuration_eV": 0.37, "starts_tried": 21}, {"distance_Å": 0.45, "screening": 0.0519, "electrons": "42 σ, 49 π, 22 δ, 6 φ", "spin": 5, "S²": 8.76, "highest_filled_level_eV": -2.58, "dipole_D": 1.24, "spin_in_other_methods": {"MP2": 3, "CCSD(T)": 3}, "next_configuration_eV": 0.55, "starts_tried": 22}, {"distance_Å": 0.5, "screening": 0.0412, "electrons": "42 σ, 50 π, 22 δ, 5 φ", "spin": 5, "S²": 8.76, "highest_filled_level_eV": -3.36, "dipole_D": 1.72, "next_configuration_eV": 0.02, "starts_tried": 24}, {"distance_Å": 0.6, "screening": 0.0271, "electrons": "43 σ, 50 π, 22 δ, 4 φ", "spin": 5, "S²": 8.76, "highest_filled_level_eV": -3.07, "dipole_D": -0.73, "spin_in_other_methods": {"LDA": 3, "PBE0": 3, "ωB97M-V": 3, "Hartree–Fock": 3, "MP2": 3, "CCSD(T)": 3}, "next_configuration_eV": 0.01, "starts_tried": 24}, {"distance_Å": 0.7, "screening": 0.0187, "electrons": "44 σ, 51 π, 20 δ, 4 φ", "spin": 1, "S²": 0.78, "highest_filled_level_eV": -3.01, "dipole_D": -4.16, "next_configuration_eV": 0.14, "starts_tried": 17}, {"distance_Å": 0.8, "screening": 0.0131, "electrons": "44 σ, 51 π, 20 δ, 4 φ", "spin": 1, "S²": 0.76, "highest_filled_level_eV": -2.9, "dipole_D": -3.72, "next_configuration_eV": 0.95, "starts_tried": 15}, {"distance_Å": 0.9, "screening": 0.00916, "electrons": "44 σ, 51 π, 20 δ, 4 φ", "spin": 1, "S²": 0.76, "highest_filled_level_eV": -2.9, "dipole_D": -3.38, "starts_tried": 14}, {"distance_Å": 1.0, "screening": 0.00653, "electrons": "44 σ, 51 π, 20 δ, 4 φ", "spin": 1, "S²": 0.76, "highest_filled_level_eV": -3.01, "dipole_D": -3.36, "starts_tried": 14}, {"distance_Å": 1.1, "screening": 0.00475, "electrons": "44 σ, 51 π, 20 δ, 4 φ", "spin": 1, "S²": 0.76, "highest_filled_level_eV": -3.12, "dipole_D": -3.59, "starts_tried": 14}, {"distance_Å": 1.2, "screening": 0.00351, "electrons": "44 σ, 51 π, 20 δ, 4 φ", "spin": 1, "S²": 0.76, "highest_filled_level_eV": -3.2, "dipole_D": -3.92, "starts_tried": 14}, {"distance_Å": 1.3, "screening": 0.00263, "electrons": "44 σ, 51 π, 20 δ, 4 φ", "spin": 1, "S²": 0.76, "highest_filled_level_eV": -3.24, "dipole_D": -4.24, "starts_tried": 14}, {"distance_Å": 1.4, "screening": 0.00197, "electrons": "44 σ, 51 π, 20 δ, 4 φ", "spin": 1, "S²": 0.76, "highest_filled_level_eV": -3.26, "dipole_D": -4.46, "starts_tried": 12}, {"distance_Å": 1.5, "screening": 0.00148, "electrons": "44 σ, 51 π, 20 δ, 4 φ", "spin": 1, "S²": 0.76, "highest_filled_level_eV": -3.27, "dipole_D": -4.55, "starts_tried": 10}, {"distance_Å": 1.6, "screening": 0.00112, "electrons": "44 σ, 51 π, 20 δ, 4 φ", "spin": 1, "S²": 0.76, "highest_filled_level_eV": -3.29, "dipole_D": -4.52, "starts_tried": 10}, {"distance_Å": 1.8, "screening": 0.000633, "electrons": "44 σ, 51 π, 20 δ, 4 φ", "spin": 1, "S²": 0.75, "highest_filled_level_eV": -3.37, "dipole_D": -4.23, "starts_tried": 9}, {"distance_Å": 2.0, "screening": 0.000363, "electrons": "44 σ, 51 π, 20 δ, 4 φ", "spin": 1, "S²": 0.75, "highest_filled_level_eV": -3.47, "dipole_D": -3.78, "starts_tried": 9}, {"distance_Å": 2.2, "screening": 0.000218, "electrons": "44 σ, 51 π, 20 δ, 4 φ", "spin": 1, "S²": 0.75, "highest_filled_level_eV": -3.58, "dipole_D": -3.28, "starts_tried": 9}, {"distance_Å": 2.4, "screening": 0.000145, "electrons": "44 σ, 51 π, 20 δ, 4 φ", "spin": 1, "S²": 0.75, "highest_filled_level_eV": -3.68, "dipole_D": -2.78, "next_configuration_eV": 0.56, "starts_tried": 9}, {"distance_Å": 2.6, "screening": 0.000107, "electrons": "45 σ, 50 π, 20 δ, 4 φ", "spin": 3, "S²": 3.75, "highest_filled_level_eV": -3.73, "dipole_D": -2.17, "spin_in_other_methods": {"LDA": 1, "PBE0": 1, "ωB97M-V": 1}, "next_configuration_eV": 0.08, "starts_tried": 11}, {"distance_Å": 2.8, "screening": 6.38e-05, "electrons": "45 σ, 50 π, 20 δ, 4 φ", "spin": 3, "S²": 3.75, "highest_filled_level_eV": -4.26, "dipole_D": -1.64, "next_configuration_eV": 0.57, "starts_tried": 11}, {"distance_Å": 3.0, "screening": 3.72e-05, "electrons": "45 σ, 50 π, 20 δ, 4 φ", "spin": 3, "S²": 3.75, "highest_filled_level_eV": -4.66, "dipole_D": -1.2, "next_configuration_eV": 0.93, "starts_tried": 11}, {"distance_Å": 3.25, "screening": 1.8e-05, "electrons": "45 σ, 50 π, 20 δ, 4 φ", "spin": 3, "S²": 3.75, "highest_filled_level_eV": -5.02, "dipole_D": -0.78, "starts_tried": 11}, {"distance_Å": 3.5, "screening": 7.91e-06, "electrons": "45 σ, 50 π, 20 δ, 4 φ", "spin": 3, "S²": 3.75, "highest_filled_level_eV": -5.25, "dipole_D": -0.49, "starts_tried": 11}, {"distance_Å": 3.75, "screening": 2.82e-06, "electrons": "45 σ, 50 π, 20 δ, 4 φ", "spin": 3, "S²": 3.75, "highest_filled_level_eV": -5.39, "dipole_D": -0.29, "starts_tried": 11}]}, "convergence_with_the_basis": [{"distance_Å": 0.5, "r²SCAN_eV": {"double_zeta": 3581.2, "triple_zeta": 3548.1, "quadruple_zeta": 3543.6}, "triple_over_quadruple_in_%": 0.1}, {"distance_Å": 1.0, "r²SCAN_eV": {"double_zeta": 283.7, "triple_zeta": 280.9, "quadruple_zeta": 279.9}, "triple_over_quadruple_in_%": 0.4}, {"distance_Å": 1.6, "r²SCAN_eV": {"double_zeta": 30.37, "triple_zeta": 30.03, "quadruple_zeta": 29.87}, "triple_over_quadruple_in_%": 0.5}, {"distance_Å": 2.4, "r²SCAN_eV": {"double_zeta": 2.665, "triple_zeta": 2.595, "quadruple_zeta": 2.559}, "triple_over_quadruple_in_%": 1.4}], "against_VASP": {"about": "How close VASP's PAW files can come. These are other runs than those above: r²SCAN without spin and with Fermi smearing of 0.3 eV, for the pair and its atoms, so that both codes treat spin and occupations alike. The values are free energies. VASP had its PBE-made files, a cubic box of 11 Å and the stated cutoff. Its error is against PySCF with all electrons, and includes those of its frozen cores, its overlapping spheres, its cutoff and its box, and that of PySCF's basis. The box's reached 3.5% in tests with Cs, at 3 eV. VASP's error is given as a percentage only where the all-electron repulsion is over 3 eV. A null is a run that didn't converge or finish, as VASP's may not where its spheres overlap far.", "values": [{"distance_Å": 1.1, "all_electrons_eV": 184.6, "VASP_eV": {"Kr and Bi at 400 eV": 162.7, "Kr and Bi_d at 400 eV": 198.4, "Kr_GW and Bi_sv_GW at 900 eV": 159.5}, "error_in_%": {"Kr and Bi at 400 eV": -11.9, "Kr and Bi_d at 400 eV": 7.5, "Kr_GW and Bi_sv_GW at 900 eV": -13.6}}, {"distance_Å": 1.2, "all_electrons_eV": 124.9, "VASP_eV": {"Kr and Bi at 400 eV": 121.8, "Kr and Bi_d at 400 eV": 137.1, "Kr_GW and Bi_sv_GW at 900 eV": 113.6}, "error_in_%": {"Kr and Bi at 400 eV": -2.4, "Kr and Bi_d at 400 eV": 9.8, "Kr_GW and Bi_sv_GW at 900 eV": -9.0}}, {"distance_Å": 1.3, "all_electrons_eV": 85.85, "VASP_eV": {"Kr and Bi at 400 eV": 88.88, "Kr and Bi_d at 400 eV": 93.25, "Kr_GW and Bi_sv_GW at 900 eV": 81.96}, "error_in_%": {"Kr and Bi at 400 eV": 3.5, "Kr and Bi_d at 400 eV": 8.6, "Kr_GW and Bi_sv_GW at 900 eV": -4.5}}, {"distance_Å": 1.4, "all_electrons_eV": 59.59, "VASP_eV": {"Kr and Bi at 400 eV": 63.46, "Kr and Bi_d at 400 eV": 63.05, "Kr_GW and Bi_sv_GW at 900 eV": 58.96}, "error_in_%": {"Kr and Bi at 400 eV": 6.5, "Kr and Bi_d at 400 eV": 5.8, "Kr_GW and Bi_sv_GW at 900 eV": -1.0}}, {"distance_Å": 1.5, "all_electrons_eV": 41.52, "VASP_eV": {"Kr and Bi at 400 eV": 44.61, "Kr and Bi_d at 400 eV": 42.87, "Kr_GW and Bi_sv_GW at 900 eV": 41.95}, "error_in_%": {"Kr and Bi at 400 eV": 7.4, "Kr and Bi_d at 400 eV": 3.2, "Kr_GW and Bi_sv_GW at 900 eV": 1.0}}, {"distance_Å": 1.6, "all_electrons_eV": 28.97, "VASP_eV": {"Kr and Bi at 400 eV": 31.06, "Kr and Bi_d at 400 eV": 29.42, "Kr_GW and Bi_sv_GW at 900 eV": 29.49}, "error_in_%": {"Kr and Bi at 400 eV": 7.2, "Kr and Bi_d at 400 eV": 1.6, "Kr_GW and Bi_sv_GW at 900 eV": 1.8}}, {"distance_Å": 1.8, "all_electrons_eV": 14.06, "VASP_eV": {"Kr and Bi at 400 eV": 14.91, "Kr and Bi_d at 400 eV": 14.16, "Kr_GW and Bi_sv_GW at 900 eV": 14.23}, "error_in_%": {"Kr and Bi at 400 eV": 6.0, "Kr and Bi_d at 400 eV": 0.7, "Kr_GW and Bi_sv_GW at 900 eV": 1.2}}, {"distance_Å": 2.0, "all_electrons_eV": 6.769, "VASP_eV": {"Kr and Bi at 400 eV": 7.127, "Kr and Bi_d at 400 eV": 6.836, "Kr_GW and Bi_sv_GW at 900 eV": 6.795}, "error_in_%": {"Kr and Bi at 400 eV": 5.3, "Kr and Bi_d at 400 eV": 1.0, "Kr_GW and Bi_sv_GW at 900 eV": 0.4}}, {"distance_Å": 2.2, "all_electrons_eV": 3.235, "VASP_eV": {"Kr and Bi at 400 eV": 3.372, "Kr and Bi_d at 400 eV": 3.275, "Kr_GW and Bi_sv_GW at 900 eV": 3.233}, "error_in_%": {"Kr and Bi at 400 eV": 4.2, "Kr and Bi_d at 400 eV": 1.2, "Kr_GW and Bi_sv_GW at 900 eV": -0.1}}, {"distance_Å": 2.4, "all_electrons_eV": 1.569, "VASP_eV": {"Kr and Bi at 400 eV": 1.607, "Kr and Bi_d at 400 eV": 1.591, "Kr_GW and Bi_sv_GW at 900 eV": 1.561}}]}, "run_times": ["a free atom's levels in PySCF, in r²SCAN and then Hartree–Fock, to choose its frozen core, 2 runs (1 atoms): 3 to 11 s each on 16 vCPUs (Intel Xeon).", "all-electron runs of a free atom in PySCF: a search of its configurations in r²SCAN, and then LDA, PBE0, ωB97M-V, Hartree–Fock, MP2 and CCSD(T), 2 runs (1 atoms): 44 to 89 s each on 16 vCPUs (AMD EPYC, Intel Xeon).", "all-electron runs of the pair at each distance in PySCF: a search of its configurations in r²SCAN, and then LDA, PBE0, ωB97M-V, Hartree–Fock, MP2 and CCSD(T) (2 atoms): 7,068 s on 32 vCPUs (AMD EPYC).", "a search of the pair's configurations, in all-electron Hartree–Fock in PySCF (2 atoms): 1,334 s on 32 vCPUs (AMD EPYC).", "all-electron r²SCAN single points without spin in PySCF, of the pair and its atoms (2 atoms): 172 s on 16 vCPUs (AMD EPYC)."]}